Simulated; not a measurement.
{"series": "Hf adatoms on metals' close-packed faces", "what_changes": "the substrate's metal", "about": "These values are gathered from the members' own records, and the series may have further members that aren't given here. A pair of members is compared in the methods that have both. The methods disagree on it if two put it in opposite orders, each by more than any stated margin, and it's otherwise too close to tell if one is within that margin. Signs are counted likewise. A percentage is null where the mean size is within the margin. Agreement between methods doesn't show that they're right.", "quantities": [{"quantity": "barrier for hopping, in the easiest direction, in eV", "methods_and_checks": ["Plane-wave PAW in the DFT code. Sites and paths were searched on a learned potential that was corrected to each member's first method, and were converged in every semilocal one, while any hybrid's values are single points. A barrier for hopping is the highest saddle on the lowest route that was found from the adatom's lowest site to a copy of it, less that site's energy. On flat faces, mostly of metals, r²SCAN+rVV10's barriers have a median error of 26% against 87 measurements, which misses our mark of 20%."], "members": [{"member": "Mg(0001)", "note": "Its own record lists a doubt.", "r²SCAN+rVV10": 0.066, "PBEsol": 0.126, "RPBE": 0.071}, {"member": "Al(111)", "r²SCAN+rVV10": 0.111, "PBEsol": 0.099, "RPBE": 0.064}, {"member": "Ti(0001)", "note": "Its own record lists a doubt.", "PBEsol": 0.028, "r²SCAN+rVV10": 0.046, "RPBE": 0.028}, {"member": "Co(0001)", "RPBE": 0.195, "r²SCAN+rVV10": 0.162}, {"member": "fcc Co(111)", "RPBE": 0.166, "r²SCAN+rVV10": 0.082}, {"member": "Ni(111)", "RPBE": 0.105, "r²SCAN+rVV10": 0.12}, {"member": "Cu(111)", "r²SCAN+rVV10": 0.034, "PBEsol": 0.05, "RPBE": 0.042}, {"member": "Zn(0001)", "r²SCAN+rVV10": 0.846, "PBEsol": 0.821, "RPBE": 0.88}, {"member": "Ru(0001)", "note": "Its own record lists a doubt.", "r²SCAN+rVV10": 0.402, "PBEsol": 0.386, "RPBE": 0.363}, {"member": "Rh(111)", "note": "Its own record lists a doubt.", "PBEsol": 0.324, "r²SCAN+rVV10": 0.327, "RPBE": 0.296}, {"member": "Pd(111)", "note": "Its own record lists a doubt.", "PBEsol": 0.126, "r²SCAN+rVV10": 0.104, "RPBE": 0.085}, {"member": "Ag(111)", "note": "Its own record lists a doubt.", "r²SCAN+rVV10": 0.011, "PBEsol": 0.041, "RPBE": 0.031}, {"member": "Hf(0001)", "note": "Its own record lists a doubt.", "PBEsol": 0.056, "r²SCAN+rVV10": 0.082, "RPBE": 0.068}, {"member": "Re(0001)", "r²SCAN+rVV10": 0.288, "PBEsol": 0.262, "RPBE": 0.254}, {"member": "Os(0001)", "r²SCAN+rVV10": 0.463, "PBEsol": 0.441, "RPBE": 0.422}, {"member": "Ir(111)", "r²SCAN+rVV10": 0.458, "PBEsol": 0.454, "RPBE": 0.429}, {"member": "Pt(111)", "note": "Its own record lists a doubt.", "r²SCAN+rVV10": 0.19, "PBEsol": 0.218, "RPBE": 0.177}, {"member": "Au(111)", "note": "Its own record lists a doubt, and the adatom is only metastable on the surface.", "r²SCAN+rVV10": 0.084, "PBEsol": 0.1, "RPBE": 0.052}], "agreement": {"margin": 0.02, "RPBE against r²SCAN+rVV10": {"on_each_member's_sign": {"agree": 17, "disagree": 0, "too_close_to_tell": 1}, "on_each_pair's_order": {"agree": 127, "disagree": 3, "too_close_to_tell": 23}, "mean_difference": -0.00822, "mean_absolute_difference_as_percent_of_the_mean_size": 13.3, "mean_absolute_difference_in_changes_between_members_as_percent_of_their_mean_size": 16.4}, "PBEsol against r²SCAN+rVV10": {"on_each_member's_sign": {"agree": 14, "disagree": 0, "too_close_to_tell": 1}, "on_each_pair's_order": {"agree": 90, "disagree": 1, "too_close_to_tell": 14}, "mean_difference": 0.00133, "mean_absolute_difference_as_percent_of_the_mean_size": 9.2, "mean_absolute_difference_in_changes_between_members_as_percent_of_their_mean_size": 11.9}}}, {"quantity": "adsorption energy, in eV", "methods_and_checks": ["Plane-wave PAW in the DFT code. Sites and paths were searched on a learned potential that was corrected to each member's first method, and were converged in every semilocal one, while any hybrid's values are single points. An adsorption energy is from the clean slab and the free atom, and is negative where the atom binds. Against 26 measured adsorption energies of metal atoms, nearly all on metals, r²SCAN+rVV10's median error is 26% (0.53 eV; always guessing the measured median gives 15%), and it binds too strongly in 21. That misses our mark of 10%."], "members": [{"member": "Mg(0001)", "note": "Its own record lists a doubt.", "r²SCAN+rVV10": -2.542, "PBEsol": -2.96, "RPBE": -2.183}, {"member": "Al(111)", "r²SCAN+rVV10": -4.074, "PBEsol": -4.624, "RPBE": -3.646}, {"member": "Ti(0001)", "note": "Its own record lists a doubt.", "PBEsol": -6.032, "r²SCAN+rVV10": -5.297, "RPBE": -4.86}, {"member": "Co(0001)", "RPBE": -5.609, "r²SCAN+rVV10": -6.341}, {"member": "fcc Co(111)", "RPBE": -5.702, "r²SCAN+rVV10": -6.586}, {"member": "Ni(111)", "RPBE": -5.911, "r²SCAN+rVV10": -6.633}, {"member": "Cu(111)", "r²SCAN+rVV10": -4.302, "PBEsol": -4.75, "RPBE": -3.499}, {"member": "Zn(0001)", "r²SCAN+rVV10": -3.7, "PBEsol": -4.152, "RPBE": -3.288}, {"member": "Ru(0001)", "note": "Its own record lists a doubt.", "r²SCAN+rVV10": -7.511, "PBEsol": -7.851, "RPBE": -6.571}, {"member": "Rh(111)", "note": "Its own record lists a doubt.", "PBEsol": -8.242, "r²SCAN+rVV10": -7.888, "RPBE": -6.921}, {"member": "Pd(111)", "note": "Its own record lists a doubt.", "PBEsol": -8.259, "r²SCAN+rVV10": -7.753, "RPBE": -6.83}, {"member": "Ag(111)", "note": "Its own record lists a doubt.", "r²SCAN+rVV10": -3.046, "PBEsol": -3.616, "RPBE": -2.313}, {"member": "Hf(0001)", "note": "Its own record lists a doubt.", "PBEsol": -5.564, "r²SCAN+rVV10": -5.187, "RPBE": -4.487}, {"member": "Re(0001)", "r²SCAN+rVV10": -6.878, "PBEsol": -7.196, "RPBE": -5.96}, {"member": "Os(0001)", "r²SCAN+rVV10": -7.702, "PBEsol": -7.971, "RPBE": -6.755}, {"member": "Ir(111)", "r²SCAN+rVV10": -8.146, "PBEsol": -8.357, "RPBE": -7.113}, {"member": "Pt(111)", "note": "Its own record lists a doubt.", "r²SCAN+rVV10": -8.505, "PBEsol": -8.652, "RPBE": -7.468}, {"member": "Au(111)", "note": "Its own record lists a doubt, and the adatom is only metastable on the surface.", "r²SCAN+rVV10": -5.037, "PBEsol": -5.529, "RPBE": -4.295}], "agreement": {"margin": 0.02, "all methods": {"on_each_member's_sign": {"agree": 18, "disagree": 0}, "on_each_pair's_order": {"agree": 151, "disagree": 1, "too_close_to_tell": 1}}, "RPBE against r²SCAN+rVV10": {"on_each_member's_sign": {"agree": 18, "disagree": 0}, "on_each_pair's_order": {"agree": 152, "disagree": 1}, "mean_difference": 0.762, "mean_absolute_difference_as_percent_of_the_mean_size": 12.8, "mean_absolute_difference_in_changes_between_members_as_percent_of_their_mean_size": 11.5}, "PBEsol against r²SCAN+rVV10": {"on_each_member's_sign": {"agree": 15, "disagree": 0}, "on_each_pair's_order": {"agree": 104, "disagree": 0, "too_close_to_tell": 1}, "mean_difference": -0.412, "mean_absolute_difference_as_percent_of_the_mean_size": 7.1, "mean_absolute_difference_in_changes_between_members_as_percent_of_their_mean_size": 7.3}}}]}